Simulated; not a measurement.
{"material": "amorphous Ni₄₈Co₂₉B₁₂Fe₁₁", "nominal_atomic_percent": {"B": 12.0, "Co": 29.0, "Fe": 11.0, "Ni": 48.0}, "how_its_cells_were_made": "The learned potential PET-OMat-S 1.0 cooled 4 melts of about 100 atoms (starting temperature 2800 to 2900 K) at 78 to 80 K/ps, with its pressure corrected to DFT's, to 45% of their starting temperature, and then to 300 K in a few ps. VASP, in r²SCAN at one k-point, with collinear spin from a ferromagnetic start, then relaxed each glass's atoms and volume at 0 K. So fast a quench leaves more disorder than a real glass has, and the composition may really crystallise or unmix.", "cell": "Number 2 of 4. One cell's values scatter about the glass's.", "atoms_in_the_cell": {"B": 12, "Co": 30, "Fe": 11, "Ni": 49}, "structure": {"method": "A learned potential's quench, relaxed in r²SCAN by VASP.", "cubic_cell_side_angstrom": 10.183, "positions_angstrom": {"B": [[8.14, 1.29, 2.22], [4.76, 0.46, 6.14], [8.27, 4.67, 5.75], [7.33, 8.09, 0.68], [6.39, 4.37, 8.05], [9.09, 3.99, 1.14], [9.16, 6.79, 2.84], [2.09, 7.57, 8.58], [9.67, 1.62, 8.89], [1.83, 8.01, 3.07], [0.63, 10.08, 6.28], [7.18, 1.92, 0.64]], "Co": [[4.1, 8.85, 5.53], [6.55, 5.68, 6.08], [2.26, 2.55, 3.0], [4.1, 6.9, 9.9], [6.23, 6.36, 0.46], [3.76, 1.05, 1.8], [8.24, 5.22, 7.89], [2.62, 9.97, 6.93], [10.11, 8.46, 3.35], [1.59, 0.46, 3.07], [0.25, 8.72, 7.85], [6.14, 6.51, 8.22], [2.97, 3.21, 0.9], [5.78, 9.13, 1.84], [0.84, 6.47, 4.23], [8.25, 7.34, 6.99], [3.93, 8.13, 8.03], [1.27, 1.35, 8.0], [2.82, 7.11, 1.57], [3.57, 0.97, 4.43], [2.07, 9.56, 9.21], [3.28, 7.1, 4.19], [7.22, 7.33, 2.59], [9.2, 2.12, 0.6], [10.0, 8.15, 5.69], [4.7, 0.08, 8.15], [3.38, 1.4, 9.55], [4.89, 7.04, 2.53], [5.99, 7.59, 4.59], [2.97, 5.74, 8.02]], "Fe": [[5.31, 3.0, 0.72], [7.71, 1.52, 4.51], [2.07, 5.31, 0.01], [7.98, 9.38, 8.27], [0.51, 6.22, 7.95], [9.2, 4.71, 3.43], [5.43, 2.34, 5.2], [7.8, 9.51, 3.18], [3.85, 9.2, 0.43], [1.46, 3.6, 6.88], [2.5, 5.4, 5.61]], "Ni": [[9.48, 3.29, 7.82], [7.89, 9.28, 5.54], [0.59, 6.26, 1.86], [3.56, 1.95, 6.88], [0.78, 3.87, 1.69], [4.64, 3.19, 3.0], [4.67, 4.28, 6.83], [4.81, 5.18, 4.41], [4.46, 6.66, 6.3], [9.21, 0.93, 6.92], [8.33, 6.67, 4.64], [7.6, 3.21, 2.18], [7.01, 3.93, 4.41], [6.07, 8.56, 6.91], [7.75, 10.08, 0.63], [8.42, 7.19, 9.37], [9.78, 0.29, 4.57], [7.69, 1.59, 8.86], [9.33, 2.99, 5.44], [2.6, 5.03, 3.0], [1.43, 1.26, 0.77], [5.78, 10.06, 4.42], [7.41, 3.96, 9.9], [0.75, 7.47, 9.97], [9.18, 8.15, 1.25], [1.83, 9.17, 4.79], [6.65, 0.81, 6.75], [1.49, 9.06, 1.38], [9.75, 0.19, 2.0], [0.93, 3.12, 9.56], [1.01, 3.93, 4.38], [2.08, 7.53, 6.52], [9.96, 10.03, 9.77], [3.25, 3.33, 4.97], [8.36, 5.76, 1.29], [9.81, 5.07, 9.78], [6.0, 8.58, 9.48], [1.43, 1.61, 5.44], [4.28, 5.11, 1.33], [9.79, 2.28, 3.13], [6.13, 1.27, 2.48], [6.3, 5.11, 2.53], [10.02, 5.38, 6.01], [5.45, 2.49, 8.37], [7.22, 3.16, 6.74], [4.9, 4.72, 9.27], [5.62, 0.75, 0.04], [3.05, 3.46, 8.63], [3.63, 9.15, 3.01]]}}, "density": {"method": "The volume that VASP's r²SCAN gave after the learned potential's quench.", "known_error": "Against 31 measured amorphous metals it was 3% high on average, and its root-mean-square error in a change was 9%.", "g_per_cm3": 8.47}}